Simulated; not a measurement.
{"formula": "MgNi2In", "space_group": "Fm-3m", "property": "surface energy and work function", "of": {"face": "(1 0 0)", "terminations": ["2 Ni, with MgIn at 1.53 Å beneath it as cut", "MgIn, with 2 Ni at 1.53 Å beneath it as cut"]}, "method": {"name": "r²SCAN on a slab", "program": "dft", "known_error": "In our r²SCAN tests, work functions were 0.2 eV too low on average and up to 0.7 (37 faces of 16 crystals), and five elements' mean surface energies within 21% of measurement; compounds' are untested."}, "notes": ["The slab has no spin, so any moment that Ni would take up at the face is left out.", "The surface stress is rough: in our test on one face of a metal, it went from 0.8 to 1.9 N/m with the mesh and the thickness.", "The cut breaks 21.4 Mg–Ni (2.65 Å), 21.4 Ni–In (2.65 Å), 10.7 Mg–In (3.06 Å) and 10.7 Ni–Ni (3.06 Å) bonds per nm², for the two new faces together.", "The slab's two sides differ, so its energy and stress are their means, and any pair of numbers is in the order of the terminations.", "The slab is bare and stoichiometric. A learned potential (PET-OMat) chose its cut and starting positions, from which r²SCAN relaxed it, with its middle held. A reconstruction may have been missed, and no other thickness was tried."], "structure": {"cell": {"a": 6.118}, "sites": [["Mg", "4a", 0, 0, 0], ["Ni", "8c", 0.25, 0.25, 0.25], ["In", "4b", 0.5, 0.5, 0.5]], "relaxed_in": "r²SCAN", "starting_structure": "a calculated one from the Materials Project", "slab": {"atoms": 20, "thickness_A": 15.3, "surface_cell": {"a": 4.33, "b": 4.33, "gamma": 90.0}}}, "values": {"mean_surface_energy_J_per_m2": 1.79, "work_function_eV": [4.46, 3.51], "mean_tensile_surface_stress_averaged_over_directions_N_per_m": 1.4, "outer_atoms_move_out_from_slab_middle_A": [{"Ni": -0.16}, {"Mg": 0.03, "In": -0.01}]}, "ground_state": {"method": "r²SCAN", "program": "dft", "energy_above_hull_meV_per_atom": 15, "magnetic_order": "none"}, "notes_on_the_results": {"notes": ["Another cut of this face gives 1.78 J/m²."]}, "run_times": {"this_property": ["The learned potential PET-OMat, first guess at the structure, which DFT may not use (4 atoms): 10 s on 4 vCPUs (Intel Xeon).", "The learned potential PET-OMat, screening and relaxations of candidate slabs, 3 runs (at most 112 atoms): from 18 s (1 face) to 75 s (8 faces) on 16 vCPUs (Intel Xeon), summing to 1.9 min.", "r²SCAN relaxation in a fixed cell, 5 runs (cell with vacuum, 4 steps): from 11 s (16 atoms, 81 k-points) to 39 s (40 atoms, 45 k-points) on 16 vCPUs (AMD EPYC), summing to 2.2 min.", "r²SCAN single point, 6 runs: from 19 s (20 atoms, 169 k-points, cell with vacuum) to 60 s (40 atoms, 91 k-points, cell with vacuum) on 16 vCPUs (AMD EPYC), summing to 3.6 min.", "r²SCAN single point, 4 runs: from 19 s (4 atoms, 3,211 k-points) to 91 s (4 atoms, 3,510 k-points) on 4 vCPUs, summing to 2.8 min.", "Together these used 2.3 vCPU-hours.", "These runs were for 5 cuts of its faces together."]}}